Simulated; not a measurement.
{"formula": "RhF3", "space_group": "R-3c", "property": "Seebeck coefficient against doping and temperature", "of": {"carriers": "electrons"}, "method": {"name": "Boltzmann equation at a constant relaxation time, on r²SCAN's bands with spin–orbit coupling", "program": "The DFT code and BoltzTraP2 26.3.1"}, "notes": ["BoltzTraP2 interpolated the bands from 206 k-points that symmetry leaves distinct, and misses further points near the edges by about 2 meV.", "Each mass is that of one parabolic band with as many electrons and the same conductivity or Seebeck coefficient. Those are of the electrons alone, and count the undoped crystal's own among them.", "The values without an axis are for grains of all orientations side by side.", "While one sign of carrier conducts, the coefficient depends on how the relaxation time changes with energy, and not on its length. The second set of values has scattering in proportion to the density of states, which in doped crystals missed measurements by more, nearly always falling short, and sometimes had the wrong sign.", "Doping only moves the Fermi level in the static crystal's bands, which is crude at 10²¹ per cm³. Phonon drag and polarons are left out, and whether the crystal can be so doped or so heated isn't calculated.", "The remaining notes are on the crystal's structure and ground state.", "In our tests on compounds of Rh, Ir, Pd, Pt or Au with oxygen or a halogen, the gap in r²SCAN was typically 30 to 50% narrower than HSE06's, which may itself be too wide."], "caution": "Some of these results are doubtful; see the notes after them.", "structure": {"cell": {"a": 4.884, "c": 13.603}, "sites": [["Rh", "6b", 0, 0, 0], ["F", "18e", 0.3344, 0, 0.25]], "relaxed_in": "r²SCAN", "starting_structure": "a measured one from the Crystallography Open Database"}, "values": {"net_doping_per_cm3": [1e+18, 1e+19, 1e+20, 1e+21], "seebeck_coefficient_microvolt_per_K": {"300 K": [-784, -585, -388, -199], "600 K": [-859, -661, -462, -266], "900 K": [-782, -692, -495, -296]}, "seebeck_coefficient_with_scattering_by_density_of_states_microvolt_per_K": {"300 K": [-730, -532, -336, -158], "600 K": [-838, -640, -442, -251], "900 K": [-713, -688, -492, -296]}, "seebeck_coefficient_by_axis_microvolt_per_K": {"a": {"300 K": [-780, -582, -385, -196], "600 K": [-856, -658, -460, -263], "900 K": [-784, -689, -492, -294]}, "c": {"300 K": [-791, -593, -396, -205], "600 K": [-865, -667, -468, -271], "900 K": [-776, -697, -500, -302]}}, "conductivity_over_relaxation_time_1e18_per_ohm_m_s": {"300 K": [0.0086, 0.086, 0.86, 8.5], "600 K": [0.0082, 0.082, 0.82, 8.2], "900 K": [0.0097, 0.079, 0.79, 7.8]}, "conductivity_over_relaxation_time_by_axis_1e18_per_ohm_m_s": {"a": {"300 K": [0.0091, 0.091, 0.9, 8.9], "600 K": [0.0085, 0.085, 0.85, 8.4], "900 K": [0.0098, 0.08, 0.8, 7.9]}, "c": {"300 K": [0.0077, 0.077, 0.77, 7.8], "600 K": [0.0078, 0.078, 0.78, 7.8], "900 K": [0.0094, 0.077, 0.76, 7.6]}}, "undoped_seebeck_coefficient_microvolt_per_K": {"900 K": -437}, "undoped_seebeck_coefficient_with_scattering_by_density_of_states_microvolt_per_K": {"900 K": -214}, "undoped_seebeck_coefficient_by_axis_microvolt_per_K": {"a": {"900 K": -456}, "c": {"900 K": -399}}, "undoped_conductivity_over_relaxation_time_1e18_per_ohm_m_s": {"900 K": 0.0048}, "undoped_conductivity_over_relaxation_time_by_axis_1e18_per_ohm_m_s": {"a": {"900 K": 0.0048}, "c": {"900 K": 0.0048}}, "undoped_carriers_of_each_sign_per_cm3": {"900 K": 4.4e+17}, "fermi_level_above_the_conduction_band_bottom_eV": {"300 K": [-0.17, -0.11, -0.05, 0.02], "600 K": [-0.39, -0.27, -0.16, -0.03], "900 K": [-0.62, -0.45, -0.28, -0.09]}, "conductivity_mass_in_electron_masses": {"300 K": [3.3, 3.3, 3.3, 3.3], "600 K": [3.4, 3.4, 3.4, 3.5], "900 K": [3.6, 3.6, 3.6, 3.6]}, "seebeck_mass_in_electron_masses": {"300 K": [9.5, 9.5, 9.5, 9.5], "600 K": [8.5, 8.5, 8.5, 8.3], "900 K": [7.3, 7.3, 7.3, 7.1]}, "highest_power_factor_over_relaxation_time_1e10_W_per_m_K2_s": {"300 K": 34, "600 K": 58, "900 K": 69}, "doping_at_that_power_factor_per_cm3": {"300 K": 1e+21, "600 K": 1e+21, "900 K": 1e+21}, "seebeck_coefficient_at_that_power_factor_microvolt_per_K": {"300 K": -199, "600 K": -266, "900 K": -296}, "gap_of_these_bands_eV": 1.36}, "ground_state": {"method": "r²SCAN", "program": "dft", "energy_above_hull_meV_per_atom": 0, "magnetic_order": "none"}, "notes_on_the_results": {"notes": ["The undoped crystal's own electrons and holes change the coefficient by 10 μV/K or more up to 10¹⁸ per cm³ at 900 K, and the second set's often at heavier doping and lower temperature too. Those values hang on the gap, and on giving electrons and holes the same relaxation time. r²SCAN usually makes a gap too narrow. HSE06 gives these bands a gap of 3.12 eV.", "The bands have a gap of 1.36 eV, against a gap of 1.37 eV without spin–orbit coupling.", "Within 0.3 eV of their bottom, the conduction bands have minima at the zone-boundary point k = (0, 0.5, 1) (3 valleys) and at Γ (one valley, 0.14 eV higher). Here k is in the reciprocal axes of the conventional cell. Valleys with a barrier of under 15 meV between them count as one.", "The undoped values hang on the gap, and the coefficient above all on the assumption that electrons and holes have the same relaxation time. At 300 and 600 K the gap is too wide for the sums to give them.", "The highest power factor is sought among the dopings of 10¹⁷ to 10²¹ per cm³ that give the coefficient the carriers' own sign, and leave the Fermi level within 0.5 eV of the gap. At 300, 600 and 900 K it is still rising at one of those limits."], "on_the_method": {"known_error": "In our only tests with gaps over 1 eV in r²SCAN, on three oxides and TiCoSb, whose gaps reach 2.2 eV, it fell short of all 14 measured coefficients, typically by a third."}}, "run_times": {"this_property": ["r²SCAN+SOC single point with band energies, 2 runs (8 atoms, 100 k-points): 6 s (bands at 49 k-points) and 11 s (bands at 197 k-points) on 16 vCPUs (AMD EPYC).", "BoltzTraP2, band interpolation and Boltzmann transport (8 atoms, 9 bands, 206 irreducible k-points): 7 s on 4 vCPUs (AMD EPYC).", "BoltzTraP2, band interpolation and search for valleys (8 atoms, 9 bands, 206 irreducible k-points): 3 s on 4 vCPUs (AMD EPYC).", "Together these used 5.2 vCPU-minutes."]}}